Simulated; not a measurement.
{"formula": "InP4N7", "space_group": "Pmn2_1", "property": "Raman spectrum", "method": {"name": "harmonic modes at Γ, from force constants, Born charges and Raman tensors by perturbation theory in r²SCAN, with Placzek's formula for a powder's areas at 532 nm and 300 K, off resonance", "program": "The DFT code, with our own scripts for the modes, their symmetries and their areas", "known_error": "In our tests on 40 insulators, half of 110 measured Raman lines were met within 1.4%, and nine in ten within 7%; the line of largest area was the one that is measured strongest in 8 of 10 crystals (whose spectra we took from memory), and no efficiency was set against a measured one."}, "notes": ["Strongest means of largest area. Widths aren't calculated, and a narrow line may stand taller.", "Only a few kinds of bond are examined in naming a mode's motion, so it may also stretch others.", "The remaining notes are on the crystal's structure and ground state.", "The gap in r²SCAN is typically 20 to 30% too narrow, by our tests."], "caution": "Some of these results are doubtful; see the notes after them.", "values": {"lines_allowed_by_symmetry": 69, "strongest_line_cm-1": 711, "strongest_line_percent_of_area": 21, "strongest_line_efficiency_1e-9_per_cm_per_sr": 190, "total_efficiency_1e-9_per_cm_per_sr": 930, "lines": [{"frequency_cm-1": 43, "symmetry": "A1", "area_percent_of_strongest": null, "kinetic_energy_and_motion": "In 95%"}, {"frequency_cm-1": 48, "symmetry": "B2", "area_percent_of_strongest": null, "kinetic_energy_and_motion": "In 83%"}, {"frequency_cm-1": 69, "symmetry": "B2", "area_percent_of_strongest": 1, "kinetic_energy_and_motion": "In 82%"}, {"frequency_cm-1": 77, "symmetry": "A1", "area_percent_of_strongest": 1, "kinetic_energy_and_motion": "In 70%, P 16%"}, {"frequency_cm-1": 92, "symmetry": "A2", "area_percent_of_strongest": "<1", "kinetic_energy_and_motion": "In 97%"}, {"frequency_cm-1": 97, "symmetry": "B1", "area_percent_of_strongest": "<1", "kinetic_energy_and_motion": "In 63%, P 20%, N 17%"}, {"frequency_cm-1": 123, "symmetry": "B1", "area_percent_of_strongest": "<1", "kinetic_energy_and_motion": "P 54%, N 43%"}, {"frequency_cm-1": 125, "symmetry": "A2", "area_percent_of_strongest": 3, "kinetic_energy_and_motion": "P 56%, N 42%"}, {"frequency_cm-1": 173, "symmetry": "A1", "area_percent_of_strongest": 26, "kinetic_energy_and_motion": "N 80%, P 19%"}, {"frequency_cm-1": 198, "symmetry": "A2", "area_percent_of_strongest": 39, "kinetic_energy_and_motion": "N 75%, P 25%"}, {"frequency_cm-1": 199, "symmetry": "B2", "area_percent_of_strongest": "<1", "kinetic_energy_and_motion": "N 73%, P 26%"}, {"frequency_cm-1": 222, "symmetry": "B1", "area_percent_of_strongest": 20, "kinetic_energy_and_motion": "N 93%"}, {"frequency_cm-1": 222, "symmetry": "B2", "area_percent_of_strongest": 7, "kinetic_energy_and_motion": "N 70%, P 30%"}, {"frequency_cm-1": 249, "symmetry": "A1", "area_percent_of_strongest": 2, "kinetic_energy_and_motion": "N 53%, P 47%"}, {"frequency_cm-1": 256, "symmetry": "B2", "area_percent_of_strongest": "<1", "kinetic_energy_and_motion": "N 56%, P 44%"}, {"frequency_cm-1": 284, "symmetry": "A2", "area_percent_of_strongest": 3, "kinetic_energy_and_motion": "N 71%, P 29%"}, {"frequency_cm-1": 298, "symmetry": "A1", "area_percent_of_strongest": 22, "kinetic_energy_and_motion": "N 77%, P 23%"}, {"frequency_cm-1": 322, "symmetry": "B1", "area_percent_of_strongest": 5, "kinetic_energy_and_motion": "P 56%, N 44%"}, {"frequency_cm-1": 343, "symmetry": "A2", "area_percent_of_strongest": 2, "kinetic_energy_and_motion": "P 51%, N 49%"}, {"frequency_cm-1": 372, "symmetry": "A2", "area_percent_of_strongest": "<1", "kinetic_energy_and_motion": "P 76%, N 24%"}, {"frequency_cm-1": 390, "symmetry": "B2", "area_percent_of_strongest": 2, "kinetic_energy_and_motion": "N 89%"}, {"frequency_cm-1": 395, "symmetry": "A1", "area_percent_of_strongest": 6, "kinetic_energy_and_motion": "N 80%, P 20%"}, {"frequency_cm-1": 413, "symmetry": "A2", "area_percent_of_strongest": "<1", "kinetic_energy_and_motion": "N 75%, P 25%"}, {"frequency_cm-1": 417, "symmetry": "A1", "area_percent_of_strongest": 70, "kinetic_energy_and_motion": "N 82%, P 18%"}, {"frequency_cm-1": 433, "symmetry": "B1", "area_percent_of_strongest": 2, "kinetic_energy_and_motion": "N 74%, P 26%"}, {"frequency_cm-1": 439, "symmetry": "B2", "area_percent_of_strongest": 2, "kinetic_energy_and_motion": "N 79%, P 21%"}, {"frequency_cm-1": 448, "symmetry": "A1", "area_percent_of_strongest": 7, "kinetic_energy_and_motion": "N 63%, P 37%"}, {"frequency_cm-1": 449, "symmetry": "B1", "area_percent_of_strongest": 2, "kinetic_energy_and_motion": "N 56%, P 44%"}, {"frequency_cm-1": 463, "symmetry": "A2", "area_percent_of_strongest": "<1", "kinetic_energy_and_motion": "N 61%, P 39%"}, {"frequency_cm-1": 468, "symmetry": "B2", "area_percent_of_strongest": 1, "kinetic_energy_and_motion": "N 71%, P 29%"}, {"frequency_cm-1": 473, "symmetry": "A2", "area_percent_of_strongest": "<1", "kinetic_energy_and_motion": "P 67%, N 33%"}, {"frequency_cm-1": 476, "symmetry": "A1", "area_percent_of_strongest": 4, "kinetic_energy_and_motion": "N 52%, P 48%"}, {"frequency_cm-1": 485, "symmetry": "B2", "area_percent_of_strongest": 2, "kinetic_energy_and_motion": "N 93%"}, {"frequency_cm-1": 493, "symmetry": "B1", "area_percent_of_strongest": 9, "kinetic_energy_and_motion": "N 53%, P 47%"}, {"frequency_cm-1": 504, "symmetry": "A1", "area_percent_of_strongest": 30, "kinetic_energy_and_motion": "P 51%, N 49%"}, {"frequency_cm-1": 508, "symmetry": "B1", "area_percent_of_strongest": 14, "kinetic_energy_and_motion": "N 76%, P 24%"}, {"frequency_cm-1": 538, "symmetry": "B2", "area_percent_of_strongest": 4, "kinetic_energy_and_motion": "N 57%, P 43%"}, {"frequency_cm-1": 555, "symmetry": "A1", "area_percent_of_strongest": 43, "kinetic_energy_and_motion": "N 71%, P 29%"}, {"frequency_cm-1": 590, "symmetry": "A2", "area_percent_of_strongest": "<1", "kinetic_energy_and_motion": "N 74%, P 26%"}, {"frequency_cm-1": 634, "symmetry": "B1", "area_percent_of_strongest": "<1", "kinetic_energy_and_motion": "P 81%, N 19%"}, {"frequency_cm-1": 643, "symmetry": "B2", "area_percent_of_strongest": "<1", "kinetic_energy_and_motion": "P 81%, N 19%"}, {"frequency_cm-1": 711, "symmetry": "A1", "area_percent_of_strongest": 100, "kinetic_energy_and_motion": "P 56%, N 44%"}, {"frequency_cm-1": 721, "symmetry": "A2", "area_percent_of_strongest": "<1", "kinetic_energy_and_motion": "P 65%, N 35%; stretches P–N"}, {"frequency_cm-1": 731, "symmetry": "B1", "area_percent_of_strongest": 5, "kinetic_energy_and_motion": "P 67%, N 33%"}, {"frequency_cm-1": 743, "symmetry": "B2", "area_percent_of_strongest": "<1", "kinetic_energy_and_motion": "N 52%, P 48%"}, {"frequency_cm-1": 763, "symmetry": "B2", "area_percent_of_strongest": "<1", "kinetic_energy_and_motion": "P 63%, N 37%"}, {"frequency_cm-1": 770, "symmetry": "A1", "area_percent_of_strongest": "<1", "kinetic_energy_and_motion": "N 68%, P 32%; stretches P–N"}, {"frequency_cm-1": 792, "symmetry": "B1", "area_percent_of_strongest": "<1", "kinetic_energy_and_motion": "P 52%, N 48%; stretches P–N"}, {"frequency_cm-1": 794, "symmetry": "A2", "area_percent_of_strongest": "<1", "kinetic_energy_and_motion": "N 83%, P 17%; stretches P–N"}, {"frequency_cm-1": 826, "symmetry": "A1", "area_percent_of_strongest": "<1", "kinetic_energy_and_motion": "P 58%, N 42%; stretches P–N"}, {"frequency_cm-1": 846, "symmetry": "B2", "area_percent_of_strongest": 3, "kinetic_energy_and_motion": "P 62%, N 38%; stretches P–N"}, {"frequency_cm-1": 858, "symmetry": "A2", "area_percent_of_strongest": "<1", "kinetic_energy_and_motion": "P 66%, N 34%; stretches P–N"}, {"frequency_cm-1": 858, "symmetry": "A1", "area_percent_of_strongest": 12, "kinetic_energy_and_motion": "P 64%, N 36%; stretches P–N"}, {"frequency_cm-1": 865, "symmetry": "B1", "area_percent_of_strongest": "<1", "kinetic_energy_and_motion": "N 86%; stretches P–N"}, {"frequency_cm-1": 868, "symmetry": "B2", "area_percent_of_strongest": 3, "kinetic_energy_and_motion": "N 85%, P 15%; stretches P–N"}, {"frequency_cm-1": 882, "symmetry": "B1", "area_percent_of_strongest": 1, "kinetic_energy_and_motion": "N 79%, P 21%; stretches P–N"}, {"frequency_cm-1": 885, "symmetry": "A2", "area_percent_of_strongest": "<1", "kinetic_energy_and_motion": "N 89%; stretches P–N"}, {"frequency_cm-1": 886, "symmetry": "A1", "area_percent_of_strongest": 4, "kinetic_energy_and_motion": "N 89%; stretches P–N"}, {"frequency_cm-1": 918, "symmetry": "B2", "area_percent_of_strongest": "<1", "kinetic_energy_and_motion": "N 77%, P 23%; stretches P–N"}, {"frequency_cm-1": 1156, "symmetry": "B1", "area_percent_of_strongest": "<1", "kinetic_energy_and_motion": "N 80%, P 20%; stretches P–N"}, {"frequency_cm-1": 1179, "symmetry": "A2", "area_percent_of_strongest": "<1", "kinetic_energy_and_motion": "N 82%, P 18%; stretches P–N"}, {"frequency_cm-1": 1184, "symmetry": "A1", "area_percent_of_strongest": 2, "kinetic_energy_and_motion": "N 80%, P 20%; stretches P–N"}, {"frequency_cm-1": 1199, "symmetry": "B1", "area_percent_of_strongest": "<1", "kinetic_energy_and_motion": "N 86%; stretches P–N"}, {"frequency_cm-1": 1200, "symmetry": "B2", "area_percent_of_strongest": "<1", "kinetic_energy_and_motion": "N 86%; stretches P–N"}, {"frequency_cm-1": 1217, "symmetry": "A2", "area_percent_of_strongest": 1, "kinetic_energy_and_motion": "N 93%; stretches P–N"}, {"frequency_cm-1": 1236, "symmetry": "A1", "area_percent_of_strongest": 6, "kinetic_energy_and_motion": "N 88%; stretches P–N"}, {"frequency_cm-1": 1256, "symmetry": "A2", "area_percent_of_strongest": "<1", "kinetic_energy_and_motion": "N 79%, P 21%; stretches P–N"}, {"frequency_cm-1": 1273, "symmetry": "B1", "area_percent_of_strongest": "<1", "kinetic_energy_and_motion": "N 83%, P 17%; stretches P–N"}, {"frequency_cm-1": 1323, "symmetry": "B2", "area_percent_of_strongest": "<1", "kinetic_energy_and_motion": "N 75%, P 25%; stretches P–N"}], "optical_modes_by_where_symmetry_allows_them": {"Raman": "17A2", "Raman and infrared": "18A1 + 16B1 + 18B2"}, "mean_electronic_permittivity": 4.9}, "structure": {"cell": {"a": 12.233, "b": 4.982, "c": 4.672}, "sites": [["In", "2a", 0, 0.1729, 0], ["P", "4b", 0.119, 0.673, 0.4816], ["P", "4b", 0.2477, 0.8212, 0.9547], ["N", "2a", 0, 0.7485, 0.3692], ["N", "4b", 0.1345, 0.7532, 0.8101], ["N", "4b", 0.1511, 0.3699, 0.4084], ["N", "4b", 0.2133, 0.8794, 0.3066]], "relaxed_in": "r²SCAN", "starting_structure": "a calculated one from the Alexandria database"}, "ground_state": {"method": "r²SCAN", "program": "dft", "energy_above_hull_meV_per_atom": 61, "magnetic_order": "none"}, "notes_on_the_results": {"notes": ["Its lines under 50 cm⁻¹ aren't counted among the strongest, in the shares or in the efficiencies. They lie close to the laser's own line, and their areas go nearly as the inverse square of an unsure frequency. As calculated, and in percent of the strongest line above 50 cm⁻¹, those areas are 8 at 43 and 1 at 48 cm⁻¹.", "The line at 417 cm⁻¹ is 70% as strong as the strongest, so the calculation's error could make them change places.", "In the vibration at 711 cm⁻¹, with the largest move of an atom taken as 0.1 Å, the first-order changes of length include −0.09 to +0.09 Å for P–N (1.58 to 1.75 Å long, and changing most at 1.71).", "For the three strongest lines above 50 cm⁻¹, the sites with at least 15% of the kinetic energy are: P1 (34%), P2 (22%), N3 (19%) and N2 (17%) in the A1 line at 711 cm⁻¹; N4 (50%) and N1 (21%) in the A1 line at 417 cm⁻¹; N3 (31%), P2 (29%) and N2 (24%) in the A1 line at 555 cm⁻¹. An element's sites are numbered in the structure's order.", "Polar modes are given at their transverse frequencies, with only the Raman area that is scattered within about 15 cm⁻¹ of those. Their longitudinal and oblique waves scatter at other frequencies, up to 1358 cm⁻¹, and are left out of the lines, the total and the shares.", "A separate calculation of its harmonic spectrum, by frozen waves, found no imaginary mode at its own wavevectors."]}, "run_times": {"this_property": ["r²SCAN DFPT Γ-point phonons, permittivity and Born charges with their ground state (24 atoms, 32 k-points, further k-points of its own for the field's response): 48 s on 16 vCPUs (AMD EPYC).", "r²SCAN DFPT Raman tensors and χ⁽²⁾ with their ground state (24 atoms, 12 k-points, 96-point k-mesh for the density and further k-points of its own for the field's response): 2.0 min on 16 vCPUs (AMD EPYC).", "Together these used 45 vCPU-minutes."]}}